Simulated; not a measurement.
{"formula": "MgHfPt2", "space_group": "P4/mmm", "property": "plasma frequency and Fermi velocity", "method": {"name": "r²SCAN", "program": "The DFT code and BoltzTraP2 26.3.1", "known_error": "In our tests on 28 metals, its plasma frequencies missed the measured ones by 13% in the median and were mostly too high, most of all in the magnets Fe and FeSn, at 1.7 and 2.6 times the measured."}, "notes": ["BoltzTraP2 interpolated the bands from 660 irreducible k-points. The sums over the Fermi surface are at 300 K, without spin–orbit coupling. The plasma frequency is Drude's, unscreened. All electrons are taken to have one mean free path λ, which isn't calculated. Correlations that make electrons heavier are left out."], "caution": "The crystal's structure or ground state is in some doubt; see the notes after the results.", "values": {"plasma_frequency_eV": 6.67, "rms_fermi_velocity_1e5_m_per_s": 8.1, "resistivity_times_mean_free_path_1e-16_ohm_m2": 9.18, "lowest_plasma_frequency_eV": 6.45, "highest_plasma_frequency_eV": 7.09, "resistivity_times_mean_free_path_along_best_axis_1e-16_ohm_m2": 7.74, "resistivity_times_mean_free_path_along_worst_axis_1e-16_ohm_m2": 10.1}, "structure": {"cell": {"a": 3.271, "c": 6.469}, "sites": [["Mg", "1a", 0, 0, 0], ["Hf", "1b", 0, 0, 0.5], ["Pt", "2h", 0.5, 0.5, 0.256]], "relaxed_in": "r²SCAN", "starting_structure": "a calculated one from the Alexandria database"}, "ground_state": {"method": "r²SCAN", "program": "dft", "energy_above_hull_meV_per_atom": 43, "magnetic_order": "none"}, "notes_on_the_results": {"notes": ["The plasma frequency is 6.45 eV in the ab plane and 7.09 along c, with a root mean square of 6.67. On their own k-mesh, these sums have 0.45 states per eV and atom at the Fermi level.", "The resistivity times λ is 10.1 × 10⁻¹⁶ Ω m² in the ab plane and 7.74 along c, with a harmonic mean of 9.18.", "The remaining notes are on the crystal's structure and ground state.", "Another structure of this formula, one from the Materials Project in space group Fm-3m, lies 33 meV per atom below the crystal."]}, "run_times": {"this_property": ["r²SCAN single point with band energies, 5 runs (4 atoms, 600 k-points): from 11 s (bands at 108 k-points) to 19 s (bands at 660 k-points) on 4 vCPUs (Intel Xeon), summing to 74 s.", "BoltzTraP2, band interpolation and Boltzmann transport, 3 runs (4 atoms, 3 bands): from 7 s (108 irreducible k-points) to 9 s (660 irreducible k-points) on 4 vCPUs (AMD EPYC), summing to 24 s.", "Together these used 6.5 vCPU-minutes."]}}